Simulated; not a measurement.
{"formula": "KUBS4", "space_group": "P2_1/m", "property": "refractive index and optical absorption", "method": {"name": "r²SCAN by independent particles, moved to HSE06's gap, without excitons, local fields, phonons or spin–orbit coupling", "program": "dft", "known_error": "We have no test on magnets, and in our tests on 54 other crystals with direct gaps over 1.2 eV, it missed the refractive index measured below the gap by 3% on average."}, "notes": ["Spin–orbit coupling, which is left out, splits a partly filled f shell, and may change the gap and this spectrum markedly.", "The onsets share the error of HSE06's gap. We have no test on such magnets, and in our tests on four magnetic dioxides of actinides HSE06 missed the measured gap by 0.3 eV on average.", "The remaining notes are on the crystal's structure and ground state.", "A partly filled 5f shell has several states in r²SCAN, and a calculation can end in one that is up to 0.1 eV per atom above the lowest, with another gap and another ranking of the magnetic orders.", "The ground state's moments on uranium are the spins alone, without the orbital moments that spin–orbit coupling brings. The real moments on uranium, and their order, may be quite different, or they may vanish.", "r²SCAN puts the filled 5f levels of uranium too high and the empty ones too low, so the real gap may be much wider than r²SCAN's.", "r²SCAN can choose the wrong magnetic order, or give one to a crystal that really has none."], "caution": "Some of these results are doubtful; see the notes after them.", "values": {"refractive_index_at_long_wavelengths": 2.32, "electronic_permittivity": 5.4, "refractive_index_at_589_nm": 2.55, "refractive_index_at_589_nm_by_polarisation": {"nearly perpendicular to the ab plane": 2.34, "along b": 2.62, "at 4° from a": 2.68}, "birefringence_at_long_wavelengths": 0.201, "birefringence_at_589_nm": 0.334, "abbe_number": null, "onset_of_direct_absorption_at_1_per_μm_eV": 2.21, "onset_above_band_gap_eV": 0.16, "onset_of_direct_absorption_at_10_per_μm_eV": 3.31, "direct_absorption_at_589_nm_per_μm": 0.72, "efficiency_of_an_ideal_solar_cell_0.5_μm_thick_by_direct_absorption_percent": 18.8}, "structure": {"cell": {"a": 6.082, "b": 6.296, "c": 8.668, "beta": 108.2}, "sites": [["K", "2e", 0.2276, 0.25, 0.437], ["U", "2e", 0.2581, 0.25, 0.9454], ["B", "2e", 0.708, 0.25, 0.8244], ["S", "2e", 0.8899, 0.25, 0.0562], ["S", "2e", 0.8931, 0.25, 0.679], ["S", "4f", 0.4936, 0.506, 0.2146]], "relaxed_in": "r²SCAN", "starting_structure": "a calculated one from the Alexandria database"}, "ground_state": {"method": "r²SCAN", "program": "dft", "energy_above_hull_meV_per_atom": 4, "magnetic_order": "ferromagnetic", "kind_of_order_is_decided_in_this_method": false}, "notes_on_the_results": {"notes": ["Every transition is moved up by 1.37 eV, which makes the least direct gap 2.04 eV, as in HSE06. That is also its band gap.", "The transition across r²SCAN's least direct gap, at Γ, is weak: its Kane energy 2|p|²/m is 0.02 eV, as a mean over polarisations. The first transition at that point whose mean Kane energy is 1 eV or more lies 1.78 eV higher.", "Some polarisation reaches 1 per μm at 2.04 eV, and at 2.29 eV all of them do, a spread of 0.25 eV. The first polarisation lies along b and the last at 53° from a, 90° apart. In between, the strongest absorption falls back to 1.1 per μm, at 2.10 eV.", "Up to 9 eV, the mean ε₂, smoothed by 0.1 eV, has peaks of 1.1 at 2.4 eV and 4.1 at 4.6 eV.", "Light of 589 nm lies above the direct gap, so the index there is the real part of a complex one, which we haven't tested and which can change fast with the wavelength. The mean index rises by 0.0064 from 656 to 486 nm, for an Abbe number of 241.7, which doesn't count, since the crystal absorbs at or near those wavelengths.", "Sunlight (AM1.5G) offers 13.7 mA/cm² above the band gap of 2.04 eV, of which a film 500 nm thick on a mirror, with no reflection at its front, absorbs 11.8. With only the radiative loss of a perfect absorber with that gap, a film's efficiency would be 18.8%. That is as uncertain as the absorption near the edge.", "The shift exceeds the gap that it corrects, so the strength of the absorption near the edge is uncertain. Where that absorption is strong, the index is uncertain too, even at long wavelengths. In a magnet one shift for all transitions is crude, and those within an ion's own shell, which colour many such crystals, are missing. Local fields, which are strong in a molecule or a molecular ion, would lower the index most along its bonds, and can halve the birefringence. With uranium, spin–orbit coupling could lower the edge by anything from almost nothing to about 1.2 eV, and no value from this spectrum is corrected for that. If p, d or f levels of uranium form a band edge, spin–orbit coupling mixes them, which can brighten a weak or forbidden transition, though not one that parity forbids, and can shrink the spread between polarisations. r²SCAN misplaces the f levels of uranium, so the transitions from or to them are unreliable.", "The remaining notes are on the crystal's structure and ground state.", "The magnetic order is undecided, since the lowest states are too close to rank with confidence."]}, "run_times": {"this_property": ["HSE06 single point with band energies, 2 runs (14 atoms, 24 k-points, bands at 9 k-points, spin-polarised): 4.8 to 11 min each on 16 vCPUs (Intel Xeon).", "PBEsol+U single point, 2 runs (14 atoms, 12 k-points, spin-polarised): 15 to 30 s each on 4 vCPUs (Intel Xeon).", "PBEsol+U search for the lowest filling of the orbitals (14 atoms, 12 k-points, spin-polarised, light settings): 46 s on 4 vCPUs (Intel Xeon).", "r²SCAN single point with independent-particle optics, 2 runs (14 atoms, 120 k-points, spin-polarised): 43 s (1 k-point for the optics, 45 empty bands) and 7.9 min (84 empty bands, k·p interpolation between the k-points) on 16 vCPUs (Intel Xeon).", "Together these used 6.6 vCPU-hours."]}}